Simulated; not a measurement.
{"series": "Loss of L from ZrCl4L as a neutral molecule, in the gas", "what_changes": "the ligand L", "about": "These values are gathered from the members' own records, and the series may have further members that aren't given here. A pair of members is compared in the methods that have both. The methods disagree on it if two put it in opposite orders, each by more than any stated margin, and it's otherwise too close to tell if one is within that margin. Signs are counted likewise. A percentage is null where the mean size is within the margin. Agreement between methods doesn't show that they're right.", "quantities": [{"quantity": "the reaction's enthalpy at 298 K, in kJ/mol", "methods_and_checks": ["Single points, in Gaussian bases, on PBE0-D3(BJ) structures, with shared vibrational and spin–orbit terms. CCSD(T) is in a triple-zeta basis, with MP2's correction to quadruple zeta. A member may never have been made. The check that follows covers only the members that are marked as within it. On 25 measured binding enthalpies of neutral ligands (mostly CO on transition metals, and amines and ethers on group 13), ωB97M-V is off by a mean of 13 kJ/mol (12%), and misses the marks that were set beforehand."], "members": [{"member": "ZrCl4(C2H4) (L = C2H4, ethylene)", "ωB97M-V": 21.0, "PBE0-D3(BJ)": 20.8, "r²SCAN-D4": 18.1, "ωB97M(2)": 19.4, "CCSD(T)": 18.1}, {"member": "ZrCl4(CO) (L = CO, carbonyl)", "ωB97M-V": 21.3, "PBE0-D3(BJ)": 26.0, "r²SCAN-D4": 26.2, "ωB97M(2)": 23.4, "CCSD(T)": 20.2}, {"member": "ZrCl4(PH3) (L = PH3, phosphine)", "ωB97M-V": 38.8, "PBE0-D3(BJ)": 44.9, "r²SCAN-D4": 38.9, "ωB97M(2)": 40.9, "CCSD(T)": 39.4}, {"member": "ZrCl4(PMe3) (L = PMe3, trimethylphosphine)", "ωB97M-V": 97.3, "PBE0-D3(BJ)": 105.1, "r²SCAN-D4": 96.2, "ωB97M(2)": 98.8, "CCSD(T)": 97.2}, {"member": "ZrCl4(AsH3) (L = AsH3, arsine)", "ωB97M-V": 28.5, "PBE0-D3(BJ)": 32.5, "r²SCAN-D4": 25.5, "ωB97M(2)": 31.3, "CCSD(T)": 28.8}, {"member": "ZrCl4(NH3) (L = NH3, ammine)", "ωB97M-V": 93.8, "PBE0-D3(BJ)": 90.8, "r²SCAN-D4": 89.6, "ωB97M(2)": 93.5, "CCSD(T)": 92.4}, {"member": "ZrCl4(NH2Me) (L = NH2Me, methylamine)", "ωB97M-V": 106.6, "PBE0-D3(BJ)": 102.8, "r²SCAN-D4": 101.1, "ωB97M(2)": 107.3, "CCSD(T)": 107.5}, {"member": "ZrCl4(NHMe2) (L = NHMe2, dimethylamine)", "ωB97M-V": 107.5, "PBE0-D3(BJ)": 102.1, "r²SCAN-D4": 99.5, "ωB97M(2)": 109.3, "CCSD(T)": 110.8}, {"member": "ZrCl4(NMe3) (L = NMe3, trimethylamine)", "ωB97M-V": 101.6, "PBE0-D3(BJ)": 94.2, "r²SCAN-D4": 90.6, "ωB97M(2)": 104.0, "CCSD(T)": 106.5}, {"member": "ZrCl4(py) (L = py, pyridine)", "ωB97M-V": 95.2, "PBE0-D3(BJ)": 91.5, "r²SCAN-D4": 89.2, "ωB97M(2)": 97.7, "CCSD(T)": 97.6}, {"member": "ZrCl4(NCMe) (L = NCMe, acetonitrile)", "ωB97M-V": 67.4, "PBE0-D3(BJ)": 65.6, "r²SCAN-D4": 65.7, "ωB97M(2)": 68.1, "CCSD(T)": 66.3}, {"member": "ZrCl4(OH2) (L = OH2, aqua)", "ωB97M-V": 63.5, "PBE0-D3(BJ)": 58.1, "r²SCAN-D4": 60.6, "ωB97M(2)": 61.6, "CCSD(T)": 60.0}, {"member": "ZrCl4(OMe2) (L = OMe2, dimethyl ether)", "ωB97M-V": 73.6, "PBE0-D3(BJ)": 64.7, "r²SCAN-D4": 65.7, "ωB97M(2)": 74.3, "CCSD(T)": 75.6}, {"member": "ZrCl4(thf) (L = thf, tetrahydrofuran)", "ωB97M-V": 92.3, "PBE0-D3(BJ)": 82.5, "r²SCAN-D4": 84.1, "ωB97M(2)": 92.7, "CCSD(T)": 93.3}, {"member": "ZrCl4(SMe2) (L = SMe2, dimethyl sulfide)", "ωB97M-V": 74.4, "PBE0-D3(BJ)": 76.4, "r²SCAN-D4": 72.0, "ωB97M(2)": 75.8, "CCSD(T)": 74.1}], "agreement": {"margin": 4.0, "all methods": {"on_each_member's_sign": {"agree": 15, "disagree": 0}, "on_each_pair's_order": {"agree": 87, "disagree": 1, "too_close_to_tell": 17}}, "PBE0-D3(BJ) against ωB97M-V": {"on_each_member's_sign": {"agree": 15, "disagree": 0}, "on_each_pair's_order": {"agree": 90, "disagree": 1, "too_close_to_tell": 14}, "mean_difference": -1.65, "mean_absolute_difference_as_percent_of_the_mean_size": 6.8, "mean_absolute_difference_in_changes_between_members_as_percent_of_their_mean_size": 18.2}, "r²SCAN-D4 against ωB97M-V": {"on_each_member's_sign": {"agree": 15, "disagree": 0}, "on_each_pair's_order": {"agree": 90, "disagree": 1, "too_close_to_tell": 14}, "mean_difference": -3.99, "mean_absolute_difference_as_percent_of_the_mean_size": 6.4, "mean_absolute_difference_in_changes_between_members_as_percent_of_their_mean_size": 12.6}, "ωB97M(2) against ωB97M-V": {"on_each_member's_sign": {"agree": 15, "disagree": 0}, "on_each_pair's_order": {"agree": 95, "disagree": 0, "too_close_to_tell": 10}, "mean_difference": 1.02, "mean_absolute_difference_as_percent_of_the_mean_size": 2.1, "mean_absolute_difference_in_changes_between_members_as_percent_of_their_mean_size": 4.5}, "CCSD(T) against ωB97M-V": {"on_each_member's_sign": {"agree": 15, "disagree": 0}, "on_each_pair's_order": {"agree": 94, "disagree": 0, "too_close_to_tell": 11}, "mean_difference": 0.333, "mean_absolute_difference_as_percent_of_the_mean_size": 2.4, "mean_absolute_difference_in_changes_between_members_as_percent_of_their_mean_size": 7.3}}}, {"quantity": "the length of the bond that breaks, in Å", "methods_and_checks": ["Relaxed in PBE0-D3(BJ), in the DFT code. On 33 measured gas-phase bond lengths, PBE0-D3(BJ) is off by a mean of 0.009 Å (0.5%), and passes the marks that were set beforehand."], "members": [{"member": "ZrCl4(CO) (L = CO, carbonyl)", "PBE0-D3(BJ)": 2.576}, {"member": "ZrCl4(PH3) (L = PH3, phosphine)", "PBE0-D3(BJ)": 2.874}, {"member": "ZrCl4(PMe3) (L = PMe3, trimethylphosphine)", "PBE0-D3(BJ)": 2.791}, {"member": "ZrCl4(AsH3) (L = AsH3, arsine)", "PBE0-D3(BJ)": 2.996}, {"member": "ZrCl4(NH3) (L = NH3, ammine)", "PBE0-D3(BJ)": 2.417}, {"member": "ZrCl4(NH2Me) (L = NH2Me, methylamine)", "PBE0-D3(BJ)": 2.419}, {"member": "ZrCl4(NHMe2) (L = NHMe2, dimethylamine)", "PBE0-D3(BJ)": 2.447}, {"member": "ZrCl4(NMe3) (L = NMe3, trimethylamine)", "PBE0-D3(BJ)": 2.501}, {"member": "ZrCl4(py) (L = py, pyridine)", "PBE0-D3(BJ)": 2.453}, {"member": "ZrCl4(NCMe) (L = NCMe, acetonitrile)", "PBE0-D3(BJ)": 2.394}, {"member": "ZrCl4(OH2) (L = OH2, aqua)", "PBE0-D3(BJ)": 2.374}, {"member": "ZrCl4(OMe2) (L = OMe2, dimethyl ether)", "PBE0-D3(BJ)": 2.377}, {"member": "ZrCl4(thf) (L = thf, tetrahydrofuran)", "PBE0-D3(BJ)": 2.312}, {"member": "ZrCl4(SMe2) (L = SMe2, dimethyl sulfide)", "PBE0-D3(BJ)": 2.805}]}]}